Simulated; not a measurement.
{"formula": "AuF4", "space_group": "Fdd2", "property": "relaxed structure and formation energy", "method": {"name": "r²SCAN", "program": "our DFT code", "known_error": "On oxides and halides in our tests, it missed measured formation enthalpies by 0.07 eV per atom and volumes by 1% on average. Its competing phases and elements may have used any of our builds. Put on one zero, their energies agreed within 0.13 meV per atom in nine of ten, but about one magnetic run in fifty ended in another state."}, "notes": ["A learned potential took the relaxation's first steps, and DFT finished it. No distortion of lower symmetry was looked for, except any that an order of spins or orbitals brings, so the crystal may be unstable against one.", "The values with spin–orbit coupling rest on a further run, with no atom moved and the spins started along c. All the others leave it out. In our tests on six compounds, our DFT code and VASP differed by 0.01 eV per atom on average in the coupling's effect on the formation energy.", "The hull is built from a list of measured and predicted phases of these elements, in the same method. Most of those were relaxed by a learned potential and then loosely by DFT, which in a few left the potential's cell as it was.", "In our tests the cohesive energies of 22 transition metals missed by 0.4 eV per atom on average, and a compound carries its elements' errors in proportion.", "A label such as F1 counts that element's sites, in the structure's order.", "The formation energy is relative to fcc Au and F₂ molecules.", "Our list of phases has no other structure of this formula, so none was compared.", "Its gap is called direct or indirect in the zone of the magnetic cell, which is twice as large as the crystal's primitive cell and folds its bands.", "r²SCAN can choose the wrong magnetic order, or give one to a crystal that really has none."], "caution": "Some of these results are doubtful; see the notes after them.", "values": {"formation_energy_eV_per_atom": -0.987, "energy_above_hull_meV_per_atom": 39, "cohesive_energy_eV_per_atom": 2.37, "band_gap_eV": 0.64, "gap_is_direct": false, "least_direct_gap_eV": 0.77, "density_g_per_cm3": 6.52, "volume_Å3_per_atom": 13.9, "magnetic_order": "antiferromagnetic", "kind_of_order_is_decided_in_this_method": true, "net_moment_μB_per_formula_unit": 0.0, "formation_energy_with_spin_orbit_eV_per_atom": -1.028, "band_gap_with_spin_orbit_eV": 0.58, "dimensions_of_bonding": 3, "is_polar": true, "nearest_neighbours_Å": {"Au–F": 1.89}, "neighbours": {"Au": "6 F (2 at 1.89, 2 at 1.98 and 2 at 2.21 Å)", "F1": "2 Au at 1.98 and 2.21 Å (130° apart)", "F2": "1 Au at 1.89 Å"}, "shortest_distances_of_other_pairs_Å": {"Au–Au": 3.79}, "lowest_mixture_of_other_formulas": [{"formula": "AuF5", "space_group": "P2_1/c", "share_of_atoms": 0.6, "formation_energy_eV_per_atom": -0.942, "structure_is_by_analogy": true}, {"formula": "AuF3", "space_group": "P6_122", "share_of_atoms": 0.4, "formation_energy_eV_per_atom": -1.152, "structure_is_from": "the Materials Project"}], "energy_above_that_mixture_meV_per_atom": 39}, "structure": {"cell": {"a": 9.63, "b": 10.308, "c": 5.6}, "sites": [["Au", "8a", 0, 0, 0], ["F", "16b", 0.115, 0.0765, 0.2564], ["F", "16b", 0.116, 0.0756, 0.7658]], "relaxed_in": "r²SCAN", "before_relaxation": {"source": "a calculated one from the Alexandria database", "space_group": "Fdd2", "cell": {"a": 9.986, "b": 10.586, "c": 5.763}, "sites": [["Au", "8a", 0, 0, 0], ["F", "16b", 0.1104, 0.0764, 0.2534], ["F", "16b", 0.1125, 0.0778, 0.7691]]}}, "notes_on_the_results": {"notes": ["Through its 6 F, Au shares corners with 4 Au (Au–F–Au 130°).", "The AuF₅ in the mixture lies 9 meV per atom below a measured form, which is in space group Pnma (COD 1510145).", "In its magnetic order, a distortion strains the crystal by up to 0.2% and shifts atoms by up to 0.01 Å, which is averaged out in the structure that is given.", "Without a U, the gap in r²SCAN of a compound with moments on an open d shell can be several times too narrow."]}, "run_times": {"relaxation_and_ground_state": ["The learned potential PET-MAD, first guess at the structure, which DFT may not use (10 atoms): 19 s on 4 vCPUs (AMD EPYC).", "Our DFT code, r²SCAN single point, 7 runs (10 atoms): from 8 s (96 k-points, light settings) to 29 s (256 k-points, spin-polarised) on 4 vCPUs (AMD EPYC), summing to 2.0 min.", "Our DFT code, r²SCAN single point, 8 runs (spin-polarised): from 7 s (20 atoms, 48 k-points, light settings) to 31 s (40 atoms, 48 k-points, light settings) on 16 vCPUs (AMD EPYC), summing to 2.3 min.", "Our DFT code, r²SCAN relaxation, 3 runs (spin-polarised): from 15 s (10 atoms, 5×5×5 k-mesh, 8 steps) to 36 s (20 atoms, 72 k-points, 7 steps) on 16 vCPUs (AMD EPYC), summing to 73 s.", "Our DFT code, r²SCAN single point with band energies, 3 runs (20 atoms, spin-polarised): from 18 s (60 k-points, bands at 16 k-points) to 82 s (128 k-points, bands at 266 k-points) on 16 vCPUs (AMD EPYC), summing to 2.5 min.", "Our DFT code, r²SCAN+SOC single point with band energies (20 atoms, 60 k-points, bands at 16 k-points): 2.2 min on 16 vCPUs (AMD EPYC).", "Together these used 2.3 vCPU-hours."]}}